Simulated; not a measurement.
{"formula": "InGaF6", "space_group": "R-3", "property": "Seebeck coefficient against doping and temperature", "of": {"carriers": "electrons"}, "method": {"name": "Boltzmann equation at a constant relaxation time, on r²SCAN's bands with spin–orbit coupling", "program": "The DFT code and BoltzTraP2 26.3.1", "known_error": "In our only tests with gaps over 1 eV in r²SCAN, on three oxides and TiCoSb, whose gaps reach 2.2 eV, it fell short of all 14 measured coefficients, typically by a third."}, "notes": ["BoltzTraP2 interpolated the bands from 137 k-points that symmetry leaves distinct, and misses further points near the edges by about 1 meV.", "Each mass is that of one parabolic band with as many electrons and the same conductivity or Seebeck coefficient.", "The values without an axis are for grains of all orientations side by side.", "While one sign of carrier conducts, the coefficient depends on how the relaxation time changes with energy, and not on its length. The second set of values has scattering in proportion to the density of states, which in doped crystals missed measurements by more, nearly always falling short, and sometimes had the wrong sign.", "The highest power factor is sought among the dopings of 10¹⁷ to 10²¹ per cm³ that give the coefficient the carriers' own sign, and leave the Fermi level within 0.5 eV of the gap.", "Doping only moves the Fermi level in the static crystal's bands, which is crude at 10²¹ per cm³. Phonon drag and polarons are left out, and whether the crystal can be so doped or so heated isn't calculated.", "The remaining notes are on the crystal's structure and ground state.", "The gap of a halide in r²SCAN is typically 25 to 35% too narrow, by our tests."], "caution": "Some of these results are doubtful; see the notes after them.", "structure": {"cell": {"a": 5.102, "c": 13.812}, "sites": [["In", "3a", 0, 0, 0], ["Ga", "3b", 0, 0, 0.5], ["F", "18f", 0.0191, 0.3793, 0.246]], "relaxed_in": "r²SCAN", "starting_structure": "a calculated one from the Alexandria database"}, "values": {"net_doping_per_cm3": [1e+18, 1e+19, 1e+20, 1e+21], "seebeck_coefficient_microvolt_per_K": {"300 K": [-408, -216, -70, null], "600 K": [-498, -302, -127, null], "900 K": [-551, -354, -169, null]}, "seebeck_coefficient_with_scattering_by_density_of_states_microvolt_per_K": {"300 K": [-359, -174, -47, null], "600 K": [-450, -256, -91, null], "900 K": [-502, -306, -128, null]}, "seebeck_coefficient_by_axis_microvolt_per_K": {"a": {"300 K": [-408, -216, -70, null], "600 K": [-498, -302, -127, null], "900 K": [-551, -354, -169, null]}, "c": {"300 K": [-408, -216, -70, null], "600 K": [-498, -302, -127, null], "900 K": [-551, -354, -169, null]}}, "conductivity_over_relaxation_time_1e18_per_ohm_m_s": {"300 K": [0.054, 0.54, 5.3, null], "600 K": [0.053, 0.53, 5.2, null], "900 K": [0.052, 0.52, 5.1, null]}, "conductivity_over_relaxation_time_by_axis_1e18_per_ohm_m_s": {"a": {"300 K": [0.052, 0.52, 5.1, null], "600 K": [0.051, 0.51, 5.0, null], "900 K": [0.05, 0.5, 4.9, null]}, "c": {"300 K": [0.058, 0.58, 5.7, null], "600 K": [0.057, 0.57, 5.6, null], "900 K": [0.056, 0.56, 5.5, null]}}, "fermi_level_above_the_conduction_band_bottom_eV": {"300 K": [-0.06, 0.01, 0.15, null], "600 K": [-0.17, -0.04, 0.13, null], "900 K": [-0.3, -0.12, 0.11, null]}, "conductivity_mass_in_electron_masses": {"300 K": [0.52, 0.52, 0.54, null], "600 K": [0.53, 0.53, 0.54, null], "900 K": [0.54, 0.54, 0.55, null]}, "seebeck_mass_in_electron_masses": {"300 K": [0.51, 0.51, 0.52, null], "600 K": [0.52, 0.52, 0.52, null], "900 K": [0.52, 0.52, 0.52, null]}, "highest_power_factor_over_relaxation_time_1e10_W_per_m_K2_s": {"300 K": 3.0, "600 K": 8.4, "900 K": 15}, "doping_at_that_power_factor_per_cm3": {"300 K": 3e+19, "600 K": 9e+19, "900 K": 2e+20}, "seebeck_coefficient_at_that_power_factor_microvolt_per_K": {"300 K": -130, "600 K": -132, "900 K": -135}, "gap_of_these_bands_eV": 5.53}, "ground_state": {"method": "r²SCAN", "program": "dft", "energy_above_hull_meV_per_atom": 0, "magnetic_order": "none"}, "notes_on_the_results": {"notes": ["The bands have a gap of 5.53 eV, against a gap of 5.53 eV without spin–orbit coupling.", "Within 0.3 eV of their bottom, the conduction bands have minima at Γ (one valley).", "A null Seebeck coefficient at one doping is where the Fermi level would lie over 0.5 eV beyond the gap, which wasn't calculated."]}, "run_times": {"this_property": ["r²SCAN+SOC single point with band energies, 3 runs (8 atoms, 98 k-points): from 4 s (bands at 27 k-points) to 7 s (bands at 76 k-points) on 16 vCPUs (AMD EPYC), summing to 18 s.", "BoltzTraP2, band interpolation and Boltzmann transport (8 atoms, 12 bands, 137 irreducible k-points): 10 s on 4 vCPUs (Intel Xeon).", "BoltzTraP2, band interpolation and search for valleys (8 atoms, 12 bands, 137 irreducible k-points): 4 s on 4 vCPUs (Intel Xeon).", "Together these used 5.7 vCPU-minutes."]}}